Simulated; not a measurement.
{"formula": "BaCeAg2Cl8", "space_group": "P-1", "property": "electric field gradients and quadrupole couplings", "method": {"name": "r²SCAN+rVV10", "program": "dft", "known_error": "In our tests on 74 crystals, 83 quadrupole couplings of various elements lay typically 10% from the measured ones, and within 25% four times in five, though small ones can be far off."}, "notes": ["The gradients are for atoms at rest. Vzz is the tensor's principal value of largest size. A coupling is the size of eQVzz/h, for the isotope's tabulated quadrupole moment Q (Stone, IAEA, INDC(NDS)-0833, 2021). A site's number counts its element's sites in the structure's order.", "Spin–orbit coupling is left out, which can move the gradients at and beside Ce. In our tests it moved some heavy elements' by next to nothing, and Bi's in Bi₂Se₃ by over half.", "The remaining notes are on the crystal's structure and ground state.", "r²SCAN+rVV10 puts Cu's and Ag's filled d levels too high, so such a compound's gap is typically 1 to 2 eV too narrow, and can close."], "caution": "Some of these results are doubtful; see the notes after them.", "values": {"sites": {"Ag": {"Vzz_1e21_V_per_m2": -2.74, "asymmetry": 0.43}, "Ba": {"Vzz_1e21_V_per_m2": 4.46, "asymmetry": 0.94, "isotope": "137Ba", "quadrupole_coupling_size_MHz": 25.4, "highest_NQR_line_MHz": 14.5}, "Ce": {"Vzz_1e21_V_per_m2": null}, "Cl1": {"Vzz_1e21_V_per_m2": 4.33, "asymmetry": 0.96, "Vzz_axis": "towards a neighbouring Ce", "isotope": "35Cl", "quadrupole_coupling_size_MHz": 8.56, "highest_NQR_line_MHz": 4.89}, "Cl2": {"Vzz_1e21_V_per_m2": 9.11, "asymmetry": 0.42, "Vzz_axis": "at 20° to its shortest bond (to Ag)", "isotope": "35Cl", "quadrupole_coupling_size_MHz": 18.0, "highest_NQR_line_MHz": 9.26}, "Cl3": {"Vzz_1e21_V_per_m2": -6.16, "asymmetry": 0.82, "Vzz_axis": "at 82° to its shortest bond (to Ce)", "isotope": "35Cl", "quadrupole_coupling_size_MHz": 12.2, "highest_NQR_line_MHz": 6.74}, "Cl4": {"Vzz_1e21_V_per_m2": -3.03, "asymmetry": 0.91, "Vzz_axis": "at 89° to its shortest bond (to Ag)", "isotope": "35Cl", "quadrupole_coupling_size_MHz": 5.99, "highest_NQR_line_MHz": 3.38}}}, "structure": {"cell": {"a": 4.847, "b": 6.902, "c": 9.797, "alpha": 83.8, "beta": 88.99, "gamma": 76.77}, "sites": [["Ag", "2i", 0.3976, 0.4475, 0.2073], ["Ba", "1a", 0, 0, 0], ["Ce", "1b", 0, 0, 0.5], ["Cl", "2i", 0.0588, 0.7435, 0.7436], ["Cl", "2i", 0.066, 0.7577, 0.2979], ["Cl", "2i", 0.4377, 0.2316, 0.4738], ["Cl", "2i", 0.4059, 0.2822, 0.9723]], "relaxed_in": "r²SCAN+rVV10", "starting_structure": "a calculated one from the Alexandria database"}, "ground_state": {"method": "r²SCAN+rVV10", "program": "dft", "energy_above_hull_meV_per_atom": 70, "magnetic_order": "none"}, "notes_on_the_results": {"notes": ["In 10²¹ V/m², Vzz comes out as −6.66 (asymmetry 0.87) at Ce. That isn't given as a value, since the f shell may be partly filled, and this calculation can't be relied on for which of its orbitals are filled.", "By Löwdin's projections, Cl1's p orbital along the axis of Vzz holds 1.75 electrons, and the two across it 1.85 each on average; Cl2's p orbital along the axis of Vzz holds 1.70 electrons, and the two across it 1.85 each on average; Cl3's p orbital along the axis of Vzz holds 1.88 electrons, and the two across it 1.76 each on average. These counts move charge from anions to cations, so they compare only between sites with like neighbours, and to about 0.03 electron. In our tests an imbalance of under 0.2 electron followed the gradient poorly.", "Where the asymmetry is near 1, Vzz's sign and axis say little.", "The remaining notes are on the crystal's structure and ground state.", "The crystal's relaxation moved far from the starting structure."]}, "run_times": {"this_property": ["r²SCAN+rVV10 single point with electric field gradients (12 atoms, 140 k-points): 17 s on 16 vCPUs (Intel Xeon).", "r²SCAN+rVV10 single point (12 atoms, 140 k-points): 26 s on 16 vCPUs (Intel Xeon).", "Together these used 11 vCPU-minutes."]}}